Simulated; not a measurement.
{"formula": "ZrTaIr6", "space_group": "P4/mmm", "property": "relaxed structure and formation energy", "method": {"name": "r²SCAN", "program": "dft", "known_error": "On alloys and other crystals with few anions or none in our tests, it missed measured formation enthalpies by 0.05 eV per atom and volumes by 1.5% on average. Its competing phases and elements may have used any of our builds. Put on one zero, their energies agreed within 0.13 meV per atom in nine of ten, but about one magnetic run in fifty ended in another state."}, "notes": ["A learned potential took the relaxation's first steps, and DFT finished it. No distortion of lower symmetry was looked for, except any that an order of spins or orbitals brings, so the crystal may be unstable against one.", "The values with spin–orbit coupling rest on a further run, with no atom moved. All the others leave it out.", "The hull is built from a list of measured and predicted phases of these elements, in the same method. Most of those were relaxed by a learned potential and then loosely by DFT, which in a few left the potential's cell as it was.", "In our tests the cohesive energies of 22 transition metals missed by 0.4 eV per atom on average, and a compound carries its elements' errors in proportion.", "The states at the Fermi level are averaged over about 0.1 eV.", "A label such as Ir1 counts that element's sites, in the structure's order.", "The formation energy is relative to ω-Zr (lower in r²SCAN than its usual form), bcc Ta and fcc Ir."], "structure": {"cell": {"a": 5.557, "c": 3.92}, "sites": [["Zr", "1a", 0, 0, 0], ["Ta", "1c", 0.5, 0.5, 0], ["Ir", "2f", 0, 0.5, 0], ["Ir", "4k", 0.2552, 0.2552, 0.5]], "relaxed_in": "r²SCAN", "before_relaxation": {"source": "a guess, made by putting other elements into another crystal's structure, and relaxing or resizing it with learned potentials", "space_group": "P4/mmm", "cell": {"a": 5.555, "c": 3.926}, "sites": [["Zr", "1a", 0, 0, 0], ["Ta", "1c", 0.5, 0.5, 0], ["Ir", "2f", 0, 0.5, 0], ["Ir", "4k", 0.255, 0.255, 0.5]]}}, "values": {"formation_energy_eV_per_atom": -0.787, "energy_above_hull_meV_per_atom": 0, "cohesive_energy_eV_per_atom": 7.84, "band_gap_eV": 0.0, "states_at_fermi_level_per_eV_per_atom": 0.44, "unenhanced_sommerfeld_coefficient_mJ_per_K2_per_mol_of_atoms": 1.04, "density_g_per_cm3": 19.56, "volume_Å3_per_atom": 15.13, "magnetic_order": "none", "formation_energy_with_spin_orbit_eV_per_atom": -0.779, "band_gap_with_spin_orbit_eV": 0.0, "states_at_fermi_level_with_spin_orbit_per_eV_per_atom": 0.47, "dimensions_of_bonding": 3, "is_polar": false, "nearest_neighbours_Å": {"Ir–Ir": 2.72, "Ta–Ir": 2.75, "Zr–Ir": 2.78}, "neighbours": {"Zr": "12 Ir (4 at 2.78 and 8 at 2.80 Å) [cuboctahedron]", "Ta": "12 Ir (8 at 2.75 and 4 at 2.78 Å) [cuboctahedron]", "Ir1": "8 Ir at 2.78 Å, 2 Zr at 2.78 Å and 2 Ta at 2.78 Å [cuboctahedron]", "Ir2": "8 Ir (2 at 2.72, 4 at 2.78 and 2 at 2.84 Å), 2 Ta at 2.75 Å and 2 Zr at 2.80 Å [cuboctahedron]"}, "shortest_distances_of_other_pairs_Å": {"Zr–Zr": 3.92, "Ta–Ta": 3.92, "Zr–Ta": 3.93}, "lowest_mixture_of_other_formulas": [{"formula": "ZrTa2Ir9", "space_group": "P4/mmm", "share_of_atoms": 0.75, "formation_energy_eV_per_atom": -0.779, "structure_is_by_analogy": true}, {"formula": "ZrIr3", "space_group": "Pm-3m", "share_of_atoms": 0.25, "formation_energy_eV_per_atom": -0.802, "structure_is_from": "the Materials Project"}], "energy_above_that_mixture_meV_per_atom": -2}, "notes_on_the_results": {"notes": ["An estimate puts this formula's other structure higher. It rests on a stored DFT result in the DFT code's r²SCAN. The nearest is in space group Fm-3m, and is estimated to lie about 5 meV per atom higher.", "The relaxed crystal is itself among the listed phases, one built by analogy with a form of UZrIr₆.", "No lower state came from starting with parallel spins."]}, "run_times": {"relaxation_and_ground_state": ["The learned potential PET-MAD, first guess at the structure, which DFT may not use (8 atoms): 10 s on 4 vCPUs (Intel Xeon).", "r²SCAN single point, 5 runs (8 atoms): from 6 s (250 k-points, light settings) to 13 s (784 k-points) on 4 vCPUs (AMD EPYC), summing to 48 s.", "r²SCAN relaxation (8 atoms, 300 k-points, 6 steps): 16 s on 4 vCPUs (AMD EPYC).", "r²SCAN single point with band energies (8 atoms, 350 k-points, bands at 194 k-points): 16 s on 4 vCPUs (AMD EPYC).", "r²SCAN single point with density of states (8 atoms, 250 k-points, 2,000-point k-mesh for the density of states): 21 s on 4 vCPUs (AMD EPYC).", "r²SCAN+SOC single point with density of states (8 atoms, 250 k-points, 2,000-point k-mesh for the density of states): 21 s on 16 vCPUs (AMD EPYC).", "Together these used 13 vCPU-minutes."]}}